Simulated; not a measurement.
{"series": "Groups on a site of N, in monolayer h-BN", "what_changes": "what is put in", "about": "These values are gathered from the members' own records, and the series may have further members that aren't given here. A pair of members is compared in the methods that have both. The methods disagree on it if two put it in opposite orders, each by more than any stated margin, and it's otherwise too close to tell if one is within that margin. Signs are counted likewise. A percentage is null where the mean size is within the margin. Agreement between methods doesn't show that they're right.", "quantities": [{"quantity": "the neutral defect's formation energy, with every element from its own phase, in eV", "methods_and_checks": ["Plane-wave DFT, of single defects or pairs in free-standing monolayers, in cells of 72 to 252 sites at Γ, with no spin–orbit coupling. Each charge's lowest shape and spin was searched for, and charged cells are corrected to a lone defect. HSE06, r²SCAN+rVV10 and rev-vdW-DF2 are relaxed on their own lattices. The screened hybrid, whose exact exchange follows the sheet's screening, is a single point on HSE06's structure. X_Y is X on a site of Y, v a vacancy, ad an adatom and i an interstitial. The levels missed their lab check, by about 15% of the gap against 12 that were measured on substrates, and ordered those no better than chance. HSE06's type of doping was right in 24 of 26 cases. No formation energy was checked against a measurement."], "members": [{"member": "CH_N", "HSE06": 2.65, "r²SCAN+rVV10": 2.82, "rev-vdW-DF2": 2.75}, {"member": "CH₂_N", "note": "At the charge 0 the same atoms were 0.5 eV lower as another defect, in HSE06, which isn't counted.", "HSE06": 4.94, "r²SCAN+rVV10": 4.9, "rev-vdW-DF2": 4.72}, {"member": "CH₃_N", "note": "At the charge 0 the same atoms were 0.8 eV lower as another defect, in HSE06, which isn't counted. The defect bends or strains the whole cell, so its energies depend on the cell's size, and a substrate would change them.", "HSE06": 3.42, "r²SCAN+rVV10": 3.48, "rev-vdW-DF2": 3.46}, {"member": "OH_N", "HSE06": -0.54, "r²SCAN+rVV10": -0.61, "rev-vdW-DF2": -0.63}, {"member": "OH₂_N", "note": "At the charge 0, r²SCAN+rVV10 has another shape or spin than HSE06, and rev-vdW-DF2 starts from that. At the charge 0 the same atoms were 0.3 eV lower as another defect, in HSE06, which isn't counted.", "HSE06": 1.77, "r²SCAN+rVV10": 1.46, "rev-vdW-DF2": 1.27}, {"member": "CO_N", "note": "The defect bends or strains the whole cell, so its energies depend on the cell's size, and a substrate would change them.", "HSE06": 3.15, "r²SCAN+rVV10": 3.14, "rev-vdW-DF2": 3.03}, {"member": "CF_N", "HSE06": 1.62, "r²SCAN+rVV10": 1.7, "rev-vdW-DF2": 1.59}, {"member": "SiH_N", "note": "The defect bends or strains the whole cell, so its energies depend on the cell's size, and a substrate would change them.", "HSE06": 6.39, "r²SCAN+rVV10": 6.52, "rev-vdW-DF2": 6.21}, {"member": "O₂_N", "HSE06": -1.22, "r²SCAN+rVV10": -1.45, "rev-vdW-DF2": -1.37}, {"member": "PH_N", "note": "At the charge 0, r²SCAN+rVV10 has another shape or spin than HSE06, and rev-vdW-DF2 starts from that. In that shape the group has parted. The defect bends or strains the whole cell, so its energies depend on the cell's size, and a substrate would change them.", "HSE06": 5.63, "r²SCAN+rVV10": 5.67, "rev-vdW-DF2": 5.52}, {"member": "SH_N", "HSE06": 3.28, "r²SCAN+rVV10": 3.35, "rev-vdW-DF2": 3.27}, {"member": "SO_N", "HSE06": 0.4, "r²SCAN+rVV10": 0.34, "rev-vdW-DF2": 0.4}], "agreement": {"margin": 0.1, "all methods": {"on_each_member's_sign": {"agree": 12, "disagree": 0}, "on_each_pair's_order": {"agree": 65, "disagree": 1}}, "r²SCAN+rVV10 against HSE06": {"on_each_member's_sign": {"agree": 12, "disagree": 0}, "on_each_pair's_order": {"agree": 65, "disagree": 1}, "mean_difference": -0.0142, "mean_absolute_difference_as_percent_of_the_mean_size": 3.6, "mean_absolute_difference_in_changes_between_members_as_percent_of_their_mean_size": 5.7}, "rev-vdW-DF2 against HSE06": {"on_each_member's_sign": {"agree": 12, "disagree": 0}, "on_each_pair's_order": {"agree": 65, "disagree": 1}, "mean_difference": -0.106, "mean_absolute_difference_as_percent_of_the_mean_size": 4.4, "mean_absolute_difference_in_changes_between_members_as_percent_of_their_mean_size": 6.0}}}, {"quantity": "the (+1/0) level, in eV above the middle of each method's own gap", "methods_and_checks": ["Plane-wave DFT, of single defects or pairs in free-standing monolayers, in cells of 72 to 252 sites at Γ, with no spin–orbit coupling. Each charge's lowest shape and spin was searched for, and charged cells are corrected to a lone defect. HSE06, r²SCAN+rVV10 and rev-vdW-DF2 are relaxed on their own lattices. The screened hybrid, whose exact exchange follows the sheet's screening, is a single point on HSE06's structure. X_Y is X on a site of Y, v a vacancy, ad an adatom and i an interstitial. The levels missed their lab check, by about 15% of the gap against 12 that were measured on substrates, and ordered those no better than chance. HSE06's type of doping was right in 24 of 26 cases. No formation energy was checked against a measurement."], "members": [{"member": "CH_N", "note": "No such level was found in or near the gap."}, {"member": "CH₂_N", "note": "HSE06's gap is 5.67 eV. At the charge 0 the same atoms were 0.5 eV lower as another defect, in HSE06, which isn't counted.", "HSE06": -0.26, "screened hybrid": -0.08, "r²SCAN+rVV10": -0.78, "rev-vdW-DF2": -0.7}, {"member": "CH₃_N", "note": "HSE06's gap is 5.67 eV. At the charge +1 the carrier is lower when spread over the cell in HSE06 and r²SCAN+rVV10, where a higher state that holds it is counted. At the charge 0 the same atoms were 0.8 eV lower as another defect, in HSE06, which isn't counted. In HSE06 the charge +1 is never the lowest (negative U).", "HSE06": -3.67, "screened hybrid": -3.57, "r²SCAN+rVV10": -3.71, "rev-vdW-DF2": -3.28}, {"member": "OH_N", "note": "HSE06's gap is 5.67 eV. In HSE06 the charge +1 is never the lowest (negative U).", "HSE06": -3.13, "screened hybrid": -2.99, "r²SCAN+rVV10": -3.13, "rev-vdW-DF2": -2.72}, {"member": "OH₂_N", "note": "Its atoms didn't stay as named."}, {"member": "CO_N", "note": "HSE06's gap is 5.67 eV.", "HSE06": -2.67, "screened hybrid": -2.62, "r²SCAN+rVV10": -2.86, "rev-vdW-DF2": -2.42}, {"member": "CF_N", "note": "No such level was found in or near the gap."}, {"member": "SiH_N", "note": "HSE06's gap is 5.67 eV.", "HSE06": -2.87, "screened hybrid": -2.68, "r²SCAN+rVV10": -2.99, "rev-vdW-DF2": -2.73}, {"member": "O₂_N", "note": "HSE06's gap is 5.67 eV.", "HSE06": -2.46, "screened hybrid": -2.43, "r²SCAN+rVV10": -2.86, "rev-vdW-DF2": -2.45}, {"member": "PH_N", "note": "HSE06's gap is 5.67 eV. At the charge 0, r²SCAN+rVV10 has another shape or spin than HSE06, and rev-vdW-DF2 starts from that. In that shape the group has parted.", "HSE06": -0.46, "screened hybrid": -0.28}, {"member": "SH_N", "note": "HSE06's gap is 5.67 eV.", "HSE06": -3.14, "screened hybrid": -3.08, "r²SCAN+rVV10": -3.1, "rev-vdW-DF2": -2.7}, {"member": "SO_N", "note": "HSE06's gap is 5.67 eV.", "HSE06": -1.98, "screened hybrid": -1.9, "r²SCAN+rVV10": -2.35, "rev-vdW-DF2": -1.98}]}, {"quantity": "the (0/-1) level, in eV above the middle of each method's own gap", "methods_and_checks": ["Plane-wave DFT, of single defects or pairs in free-standing monolayers, in cells of 72 to 252 sites at Γ, with no spin–orbit coupling. Each charge's lowest shape and spin was searched for, and charged cells are corrected to a lone defect. HSE06, r²SCAN+rVV10 and rev-vdW-DF2 are relaxed on their own lattices. The screened hybrid, whose exact exchange follows the sheet's screening, is a single point on HSE06's structure. X_Y is X on a site of Y, v a vacancy, ad an adatom and i an interstitial. The levels missed their lab check, by about 15% of the gap against 12 that were measured on substrates, and ordered those no better than chance. HSE06's type of doping was right in 24 of 26 cases. No formation energy was checked against a measurement."], "members": [{"member": "CH_N", "note": "No such level was found in or near the gap."}, {"member": "CH₂_N", "note": "HSE06's gap is 5.67 eV. At the charge 0 the same atoms were 0.5 eV lower as another defect, in HSE06, which isn't counted.", "HSE06": -0.15, "screened hybrid": 0.03, "r²SCAN+rVV10": -0.33, "rev-vdW-DF2": -0.13}, {"member": "CH₃_N", "note": "HSE06's gap is 5.67 eV. At the charge -1 the carrier is lower when spread over the cell in HSE06, where a higher state that holds it is counted. At the charge 0 the same atoms were 0.8 eV lower as another defect, in HSE06, which isn't counted. In HSE06 the charge -1 is never the lowest (negative U).", "HSE06": 3.72, "screened hybrid": 3.87, "r²SCAN+rVV10": 3.26, "rev-vdW-DF2": 3.36}, {"member": "OH_N", "note": "No such level was found in or near the gap."}, {"member": "OH₂_N", "note": "HSE06's gap is 5.67 eV. At the charge 0, r²SCAN+rVV10 has another shape or spin than HSE06, and rev-vdW-DF2 starts from that. At the charge 0 the same atoms were 0.3 eV lower as another defect, in HSE06, which isn't counted.", "HSE06": -0.71, "screened hybrid": -0.55, "r²SCAN+rVV10": -0.81, "rev-vdW-DF2": -0.53}, {"member": "CO_N", "note": "HSE06's gap is 5.67 eV.", "HSE06": 0.4, "screened hybrid": 0.67, "r²SCAN+rVV10": 0.13, "rev-vdW-DF2": 0.17}, {"member": "CF_N", "note": "HSE06's gap is 5.67 eV. In HSE06 at the charge -1 the group has parted, so this level includes breaking its bond.", "HSE06": 0.85, "screened hybrid": 0.93, "r²SCAN+rVV10": 0.39, "rev-vdW-DF2": 0.7}, {"member": "SiH_N", "note": "HSE06's gap is 5.67 eV.", "HSE06": 2.3, "screened hybrid": 2.53, "r²SCAN+rVV10": 1.88, "rev-vdW-DF2": 1.99}, {"member": "O₂_N", "note": "HSE06's gap is 5.67 eV.", "HSE06": -0.47, "screened hybrid": -0.2, "r²SCAN+rVV10": -0.78, "rev-vdW-DF2": -0.7}, {"member": "PH_N", "note": "HSE06's gap is 5.67 eV. In HSE06 at the charge -1 the group has parted, so this level includes breaking its bond. At the charge 0, r²SCAN+rVV10 has another shape or spin than HSE06, and rev-vdW-DF2 starts from that. In that shape the group has parted.", "HSE06": 0.35, "screened hybrid": 0.5, "r²SCAN+rVV10": 0.08, "rev-vdW-DF2": 0.2}, {"member": "SH_N", "note": "HSE06's gap is 5.67 eV.", "HSE06": 3.14, "screened hybrid": 3.41, "r²SCAN+rVV10": 2.77, "rev-vdW-DF2": 2.82}, {"member": "SO_N", "note": "HSE06's gap is 5.67 eV.", "HSE06": 0.67, "screened hybrid": 0.89, "r²SCAN+rVV10": 0.28, "rev-vdW-DF2": 0.41}], "agreement": {"margin": 0.1, "all methods": {"on_each_member's_sign": {"agree": 8, "disagree": 0, "too_close_to_tell": 2}, "on_each_pair's_order": {"agree": 42, "disagree": 1, "too_close_to_tell": 2}}, "screened hybrid against HSE06": {"on_each_member's_sign": {"agree": 9, "disagree": 0, "too_close_to_tell": 1}, "on_each_pair's_order": {"agree": 43, "disagree": 0, "too_close_to_tell": 2}, "mean_difference": 0.198, "mean_absolute_difference_as_percent_of_the_mean_size": 15.5, "mean_absolute_difference_in_changes_between_members_as_percent_of_their_mean_size": 4.3}, "r²SCAN+rVV10 against HSE06": {"on_each_member's_sign": {"agree": 9, "disagree": 0, "too_close_to_tell": 1}, "on_each_pair's_order": {"agree": 43, "disagree": 0, "too_close_to_tell": 2}, "mean_difference": -0.323, "mean_absolute_difference_as_percent_of_the_mean_size": 25.3, "mean_absolute_difference_in_changes_between_members_as_percent_of_their_mean_size": 8.0}, "rev-vdW-DF2 against HSE06": {"on_each_member's_sign": {"agree": 10, "disagree": 0}, "on_each_pair's_order": {"agree": 43, "disagree": 1, "too_close_to_tell": 1}, "mean_difference": -0.181, "mean_absolute_difference_as_percent_of_the_mean_size": 17.3, "mean_absolute_difference_in_changes_between_members_as_percent_of_their_mean_size": 10.6}}}]}